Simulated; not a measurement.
{"formula": "Sr2Pd3", "space_group": "Cmce", "property": "Bader charges", "method": {"name": "r²SCAN, with Bader's analysis of the density", "program": "our DFT code", "known_error": "In our tests on over 100 crystals, our DFT code's and VASP's mean charges of an element differed by 0.01 e in the median, and by about 0.3 e at most, in perchlorates, where our DFT code's match a calculation with all the electrons."}, "notes": ["Sites are numbered by element in the order of the structure's list, and are given only where an element's atoms differ by 0.05 e or more.", "A Bader charge is not an oxidation state: in a salt it's usually smaller, and in an alloy it also counts how the atoms share the space.", "Our own script averages the atoms' charges, and gives any maximum of the density on a bond between two like atoms of a non-metal or metalloid to those atoms.", "Electrons between the atoms, as in an electride, count as an atom's unless the density has a maximum there."], "values": {"mean_charges_e": {"Sr": 1.33, "Pd": -0.89}, "charges_of_unlike_sites_e": {"Pd1": -0.84, "Pd2": -0.91}, "mean_basin_volumes_Å3": {"Sr": 19.5, "Pd": 26.0}}, "structure": {"cell": {"a": 5.589, "b": 10.085, "c": 8.31}, "sites": [["Sr", "8f", 0, 0.155, 0.4039], ["Pd", "4a", 0, 0, 0], ["Pd", "8e", 0.25, 0.4026, 0.25]], "relaxed_in": "r²SCAN", "starting_structure": "a calculated one, made by putting other elements into a structure from the Materials Project or the Crystallography Open Database and relaxing it with the learned potential PET-OMat"}, "ground_state": {"method": "r²SCAN", "program": "our DFT code", "energy_above_hull_meV_per_atom": 0, "magnetic_order": "none"}, "run_times": {"this_property": ["Our DFT code, r²SCAN single point with Bader charges (10 atoms, 400 k-points): 28 s on 4 vCPUs (AMD EPYC)."]}}